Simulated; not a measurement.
{"material": "amorphous Si₀.₈La₀.₂O₁.₁₆N₀.₅ on GaN", "family": "amorphous insulators on GaN and silicon carbide", "design": {"channel": "GaN", "host": "Si", "guest": "La", "share": 0.2, "nitrogen": 0.3}, "what": "one periodic stack of amorphous Si₀.₈La₀.₂O₁.₁₆N₀.₅ and GaN(0001), with two interfaces", "formula": "Ga120La9H18N145O57Si36", "method": "Quenched from the melt with the learned potential PET-MAD, and partly relaxed in r²SCAN with the channel's inner planes held. The barriers use this stack's line-up, HSE06 edges for the channel, and dielectric-dependent PBE0 edges for the vibrating glass. The channel is two mirrored halves, whose backs are capped with hydrogen and face each other across a gap.", "check_against_measurements": {"summary": "Barriers for holes were compared with 18 photoemission values from three groups, mostly of simple oxides on GaN. A change of insulator within one group's values was 0.63 eV off, against 1.03 eV for predicting no change, but among the metal oxides alone it was hardly better than predicting no change. Barriers for electrons failed the same check (1.6 eV off, no better than no change), and oxynitrides, the interface's own dipole and the other properties are unchecked.", "properties": {"barrier for holes": {"bar": "missed, with an error in a change of 0.63 eV, where 0.5 was allowed and predicting no change gives 1.03", "least_change_taken_as_resolved": "0.65 eV"}}, "failed": {"barrier for electrons": "an error in a change of 1.63 eV, against a bar of 0.50 and 1.60 for predicting no change"}}, "known_limit": "Against 12 measured cases on GaN and SiC, ten of this method's conduction edges were within about 0.8 eV, as often high as low. MgO's was about 3 eV too low, and that of an oxide of Al and Ti 1.5 eV too high. So a change in the barrier for electrons between insulators was no better than predicting none.", "caveats": ["By our own rule, a cell is partly crystallised if its cations' strongest Bragg peak is over half a perfect crystal's. Glassy ones have 0.15 to 0.4 of it, and some lie between.", "The hybrid's gaps of these glasses can miss those of real films by about 2 eV either way. Silica's is 9.9 eV against a measured 8.9 (Afanas'ev and Stesmans, 2000), and MgO's barriers on GaN are 2.3 eV for holes and 0.1 for electrons, against a measured 1.2 and 2.8 (Supardan and colleagues, 2019)."], "against_photoemission": "This very pair wasn't compared. In the check's SiO₂ on GaN, the barrier for holes is within 0.1 eV of the median of 2 series of measurements (whose values span 1.2 eV). Nitrogen moves the valence edge, and this design may miss by another amount.", "quench_ps": 13.8, "partly_crystallised": false, "strongest_bragg_peak_of_the_cations": 0.221, "barriers_ev": {"electrons": 2.607, "holes": 0.316}, "r2scan_gap_at_one_k_point_ev": 1.278, "largest_force_left_ev_angstrom": 0.095, "structure_from_learned_potential": {"lattice_angstrom": [[9.567, 5.524, 0.0], [-9.567, 5.524, 0.0], [0.0, 0.0, 46.811]], "sites_fractional": [["Ga", 0.0019, 0.5149, 0.6032], ["Ga", 0.166, 0.8427, 0.6018], ["Ga", 0.9991, 0.0059, 0.6006], ["Ga", 0.1661, 0.3385, 0.5963], ["Ga", 0.3372, 0.6809, 0.601], ["Ga", 0.3351, 0.1661, 0.5989], ["Ga", 0.4968, 0.5022, 0.5951], ["Ga", 0.6643, 0.8359, 0.5975], ["Ga", 0.508, 0.005, 0.5975], ["Ga", 0.6672, 0.3392, 0.5985], ["Ga", 0.8258, 0.6706, 0.6016], ["Ga", 0.8382, 0.1733, 0.5949], ["N", 0.1669, 0.6753, 0.5875], ["N", 0.3376, 0.0015, 0.5857], ["N", 0.1691, 0.1694, 0.5854], ["N", 0.3309, 0.5094, 0.5856], ["N", 0.5002, 0.8368, 0.5839], ["N", 0.4999, 0.3341, 0.5853], ["N", 0.6653, 0.6691, 0.5836], ["N", 0.8319, 0.0032, 0.5848], ["N", 0.6713, 0.1761, 0.5846], ["N", 0.8336, 0.5068, 0.5875], ["N", 0.9949, 0.836, 0.5874], ["N", 0.0007, 0.3466, 0.5855], ["Ga", 0.1667, 0.6679, 0.5452], ["Ga", 0.3332, 0.9992, 0.5441], ["Ga", 0.1667, 0.1659, 0.5438], ["Ga", 0.3329, 0.5024, 0.5436], ["Ga", 0.4996, 0.8329, 0.5432], ["Ga", 0.4999, 0.3325, 0.5434], ["Ga", 0.6679, 0.6675, 0.543], ["Ga", 0.8333, 0.9994, 0.5433], ["Ga", 0.6666, 0.1676, 0.543], ["Ga", 0.8343, 0.5016, 0.5448], ["Ga", 0.999, 0.8333, 0.5451], ["Ga", 0.0003, 0.3366, 0.5436], ["N", 0.0, 0.5, 0.5302], ["N", 0.1667, 0.8333, 0.5302], ["N", 0.0, 0.0, 0.5302], ["N", 0.1667, 0.3333, 0.5302], ["N", 0.3333, 0.6667, 0.5302], ["N", 0.3333, 0.1667, 0.5302], ["N", 0.5, 0.5, 0.5302], ["N", 0.6667, 0.8333, 0.5302], ["N", 0.5, 0.0, 0.5302], ["N", 0.6667, 0.3333, 0.5302], ["N", 0.8333, 0.6667, 0.5302], ["N", 0.8333, 0.1667, 0.5302], ["Ga", 0.0, 0.5, 0.4884], ["Ga", 0.1667, 0.8333, 0.4884], ["Ga", 0.0, 0.0, 0.4884], ["Ga", 0.1667, 0.3333, 0.4884], ["Ga", 0.3333, 0.6667, 0.4884], ["Ga", 0.3333, 0.1667, 0.4884], ["Ga", 0.5, 0.5, 0.4884], ["Ga", 0.6667, 0.8333, 0.4884], ["Ga", 0.5, 0.0, 0.4884], ["Ga", 0.6667, 0.3333, 0.4884], ["Ga", 0.8333, 0.6667, 0.4884], ["Ga", 0.8333, 0.1667, 0.4884], ["N", 0.1667, 0.6667, 0.4747], ["N", 0.3333, 1.0, 0.4747], ["N", 0.1667, 0.1667, 0.4747], ["N", 0.3333, 0.5, 0.4747], ["N", 0.5, 0.8333, 0.4747], ["N", 0.5, 0.3333, 0.4747], ["N", 0.6667, 0.6667, 0.4747], ["N", 0.8333, 1.0, 0.4747], ["N", 0.6667, 0.1667, 0.4747], ["N", 0.8333, 0.5, 0.4747], ["N", 0.0, 0.8333, 0.4747], ["N", 1.0, 0.3333, 0.4747], ["Ga", 0.1667, 0.6667, 0.4329], ["Ga", 0.3333, 1.0, 0.4329], ["Ga", 0.1667, 0.1667, 0.4329], ["Ga", 0.3333, 0.5, 0.4329], ["Ga", 0.5, 0.8333, 0.4329], ["Ga", 0.5, 0.3333, 0.4329], ["Ga", 0.6667, 0.6667, 0.4329], ["Ga", 0.8333, 1.0, 0.4329], ["Ga", 0.6667, 0.1667, 0.4329], ["Ga", 0.8333, 0.5, 0.4329], ["Ga", 0.0, 0.8333, 0.4329], ["Ga", 1.0, 0.3333, 0.4329], ["N", 0.0, 0.5, 0.4193], ["N", 0.1667, 0.8333, 0.4193], ["N", 0.0, 0.0, 0.4193], ["N", 0.1667, 0.3333, 0.4193], ["N", 0.3333, 0.6667, 0.4193], ["N", 0.3333, 0.1667, 0.4193], ["N", 0.5, 0.5, 0.4193], ["N", 0.6667, 0.8333, 0.4193], ["N", 0.5, 0.0, 0.4193], ["N", 0.6667, 0.3333, 0.4193], ["N", 0.8333, 0.6667, 0.4193], ["N", 0.8333, 0.1667, 0.4193], ["Ga", 0.0, 0.5, 0.3774], ["Ga", 0.1667, 0.8333, 0.3774], ["Ga", 0.0, 0.0, 0.3774], ["Ga", 0.1667, 0.3333, 0.3774], ["Ga", 0.3333, 0.6667, 0.3774], ["Ga", 0.3333, 0.1667, 0.3774], ["Ga", 0.5, 0.5, 0.3774], ["Ga", 0.6667, 0.8333, 0.3774], ["Ga", 0.5, 0.0, 0.3774], ["Ga", 0.6667, 0.3333, 0.3774], ["Ga", 0.8333, 0.6667, 0.3774], ["Ga", 0.8333, 0.1667, 0.3774], ["N", 0.1667, 0.6667, 0.3638], ["N", 0.3333, 1.0, 0.3638], ["N", 0.1667, 0.1667, 0.3638], ["N", 0.3333, 0.5, 0.3638], ["N", 0.5, 0.8333, 0.3638], ["N", 0.5, 0.3333, 0.3638], ["N", 0.6667, 0.6667, 0.3638], ["N", 0.8333, 1.0, 0.3638], ["N", 0.6667, 0.1667, 0.3638], ["N", 0.8333, 0.5, 0.3638], ["N", 0.0, 0.8333, 0.3638], ["N", 1.0, 0.3333, 0.3638], ["H", 0.3333, 1.0, 0.342], ["H", 0.1667, 0.1667, 0.342], ["H", 0.3333, 0.5, 0.342], ["H", 0.5, 0.8333, 0.342], ["H", 0.6667, 0.6667, 0.342], ["H", 0.6667, 0.1667, 0.342], ["H", 0.8333, 0.5, 0.342], ["H", 0.0, 0.8333, 0.342], ["H", 1.0, 0.3333, 0.342], ["Ga", 0.997, 0.4862, 0.9986], ["Ga", 0.1879, 0.8293, 0.0029], ["Ga", 0.9948, 0.9972, 0.9998], ["Ga", 0.1655, 0.3289, 0.0037], ["Ga", 0.3337, 0.6568, 0.0004], ["Ga", 0.3312, 0.1615, 0.0036], ["Ga", 0.5014, 0.4919, 0.0015], ["Ga", 0.664, 0.8223, 0.0033], ["Ga", 0.4793, 0.9828, 0.9993], ["Ga", 0.663, 0.329, 0.998], ["Ga", 0.8485, 0.6651, 0.9971], ["Ga", 0.8255, 0.1496, 0.9975], ["N", 0.1625, 0.6507, 0.0137], ["N", 0.3334, 0.002, 0.018], ["N", 0.1621, 0.161, 0.0139], ["N", 0.3359, 0.4934, 0.0148], ["N", 0.4972, 0.8257, 0.0144], ["N", 0.4987, 0.328, 0.0152], ["N", 0.6736, 0.6557, 0.0129], ["N", 0.83, 0.991, 0.0147], ["N", 0.6581, 0.1546, 0.0101], ["N", 0.8355, 0.493, 0.0122], ["N", 0.0119, 0.8356, 0.012], ["N", 0.9933, 0.3217, 0.0136], ["Ga", 0.1654, 0.6635, 0.0557], ["Ga", 0.334, 0.0005, 0.0578], ["Ga", 0.1658, 0.1652, 0.0561], ["Ga", 0.3343, 0.5, 0.0563], ["Ga", 0.4995, 0.8332, 0.0558], ["Ga", 0.5006, 0.333, 0.0562], ["Ga", 0.6682, 0.6646, 0.0554], ["Ga", 0.8336, 0.0001, 0.0559], ["Ga", 0.6653, 0.165, 0.0538], ["Ga", 0.8336, 0.4992, 0.0545], ["Ga", 0.0015, 0.8339, 0.0548], ["Ga", 0.998, 0.3321, 0.0555], ["N", 0.0, 0.5, 0.0692], ["N", 0.1667, 0.8333, 0.0692], ["N", 0.0, 0.0, 0.0692], ["N", 0.1667, 0.3333, 0.0692], ["N", 0.3333, 0.6667, 0.0692], ["N", 0.3333, 0.1667, 0.0692], ["N", 0.5, 0.5, 0.0692], ["N", 0.6667, 0.8333, 0.0692], ["N", 0.5, 0.0, 0.0692], ["N", 0.6667, 0.3333, 0.0692], ["N", 0.8333, 0.6667, 0.0692], ["N", 0.8333, 0.1667, 0.0692], ["Ga", 0.0, 0.5, 0.111], ["Ga", 0.1667, 0.8333, 0.111], ["Ga", 0.0, 0.0, 0.111], ["Ga", 0.1667, 0.3333, 0.111], ["Ga", 0.3333, 0.6667, 0.111], ["Ga", 0.3333, 0.1667, 0.111], ["Ga", 0.5, 0.5, 0.111], ["Ga", 0.6667, 0.8333, 0.111], ["Ga", 0.5, 0.0, 0.111], ["Ga", 0.6667, 0.3333, 0.111], ["Ga", 0.8333, 0.6667, 0.111], ["Ga", 0.8333, 0.1667, 0.111], ["N", 0.1667, 0.6667, 0.1246], ["N", 0.3333, 1.0, 0.1246], ["N", 0.1667, 0.1667, 0.1246], ["N", 0.3333, 0.5, 0.1246], ["N", 0.5, 0.8333, 0.1246], ["N", 0.5, 0.3333, 0.1246], ["N", 0.6667, 0.6667, 0.1246], ["N", 0.8333, 1.0, 0.1246], ["N", 0.6667, 0.1667, 0.1246], ["N", 0.8333, 0.5, 0.1246], ["N", 0.0, 0.8333, 0.1246], ["N", 1.0, 0.3333, 0.1246], ["Ga", 0.1667, 0.6667, 0.1664], ["Ga", 0.3333, 1.0, 0.1664], ["Ga", 0.1667, 0.1667, 0.1664], ["Ga", 0.3333, 0.5, 0.1664], ["Ga", 0.5, 0.8333, 0.1664], ["Ga", 0.5, 0.3333, 0.1664], ["Ga", 0.6667, 0.6667, 0.1664], ["Ga", 0.8333, 1.0, 0.1664], ["Ga", 0.6667, 0.1667, 0.1664], ["Ga", 0.8333, 0.5, 0.1664], ["Ga", 0.0, 0.8333, 0.1664], ["Ga", 1.0, 0.3333, 0.1664], ["N", 0.0, 0.5, 0.1801], ["N", 0.1667, 0.8333, 0.1801], ["N", 0.0, 0.0, 0.1801], ["N", 0.1667, 0.3333, 0.1801], ["N", 0.3333, 0.6667, 0.1801], ["N", 0.3333, 0.1667, 0.1801], ["N", 0.5, 0.5, 0.1801], ["N", 0.6667, 0.8333, 0.1801], ["N", 0.5, 0.0, 0.1801], ["N", 0.6667, 0.3333, 0.1801], ["N", 0.8333, 0.6667, 0.1801], ["N", 0.8333, 0.1667, 0.1801], ["Ga", 0.0, 0.5, 0.2219], ["Ga", 0.1667, 0.8333, 0.2219], ["Ga", 0.0, 0.0, 0.2219], ["Ga", 0.1667, 0.3333, 0.2219], ["Ga", 0.3333, 0.6667, 0.2219], ["Ga", 0.3333, 0.1667, 0.2219], ["Ga", 0.5, 0.5, 0.2219], ["Ga", 0.6667, 0.8333, 0.2219], ["Ga", 0.5, 0.0, 0.2219], ["Ga", 0.6667, 0.3333, 0.2219], ["Ga", 0.8333, 0.6667, 0.2219], ["Ga", 0.8333, 0.1667, 0.2219], ["N", 0.1667, 0.6667, 0.2356], ["N", 0.3333, 1.0, 0.2356], ["N", 0.1667, 0.1667, 0.2356], ["N", 0.3333, 0.5, 0.2356], ["N", 0.5, 0.8333, 0.2356], ["N", 0.5, 0.3333, 0.2356], ["N", 0.6667, 0.6667, 0.2356], ["N", 0.8333, 1.0, 0.2356], ["N", 0.6667, 0.1667, 0.2356], ["N", 0.8333, 0.5, 0.2356], ["N", 0.0, 0.8333, 0.2356], ["N", 1.0, 0.3333, 0.2356], ["H", 0.3333, 1.0, 0.2574], ["H", 0.1667, 0.1667, 0.2574], ["H", 0.3333, 0.5, 0.2574], ["H", 0.5, 0.8333, 0.2574], ["H", 0.6667, 0.6667, 0.2574], ["H", 0.6667, 0.1667, 0.2574], ["H", 0.8333, 0.5, 0.2574], ["H", 0.0, 0.8333, 0.2574], ["H", 1.0, 0.3333, 0.2574], ["La", 0.6111, 0.9339, 0.8678], ["La", 0.9667, 0.7129, 0.8403], ["O", 0.9296, 0.8155, 0.7356], ["O", 0.6758, 0.3014, 0.6396], ["O", 0.9301, 0.691, 0.9605], ["N", 0.0466, 0.2288, 0.6839], ["N", 0.0219, 0.224, 0.9164], ["O", 0.3531, 0.1627, 0.6383], ["O", 0.7821, 0.8572, 0.8595], ["O", 0.9498, 0.154, 0.8233], ["Si", 0.4929, 0.8866, 0.7981], ["Si", 0.6208, 0.8095, 0.9344], ["O", 0.4388, 0.9968, 0.8014], ["Si", 0.3155, 0.4791, 0.9462], ["N", 0.0508, 0.6469, 0.7442], ["O", 0.2431, 0.5866, 0.768], ["Si", 0.6877, 0.5348, 0.8727], ["N", 0.3348, 0.6294, 0.96], ["O", 0.6255, 0.1479, 0.7477], ["O", 0.6666, 0.7988, 0.9655], ["O", 0.0407, 0.5112, 0.6959], ["La", 0.2498, 0.3508, 0.7645], ["N", 0.7663, 0.9197, 0.9153], ["N", 0.4715, 0.2044, 0.8583], ["O", 0.7496, 0.7054, 0.7754], ["O", 0.4931, 0.502, 0.6344], ["N", 0.1124, 0.1491, 0.7361], ["Si", 0.0612, 0.6996, 0.7785], ["O", 0.2162, 0.2365, 0.8137], ["O", 0.9939, 0.0028, 0.9587], ["N", 0.2909, 0.4527, 0.9097], ["Si", 0.4558, 0.8782, 0.6565], ["O", 0.0085, 0.5695, 0.6415], ["N", 0.0932, 0.6336, 0.807], ["O", 0.473, 0.6725, 0.8672], ["O", 0.369, 0.9508, 0.6717], ["O", 0.2368, 0.958, 0.8979], ["La", 0.1263, 0.9048, 0.9435], ["N", 0.2353, 0.0943, 0.687], ["N", 0.001, 0.9601, 0.9025], ["Si", 0.4031, 0.6778, 0.7558], ["Si", 0.0556, 0.7867, 0.7235], ["O", 0.4717, 0.8465, 0.7622], ["O", 0.0972, 0.7007, 0.8751], ["N", 0.2399, 0.1995, 0.8847], ["O", 0.1392, 0.3244, 0.635], ["Si", 0.918, 0.0532, 0.9329], ["O", 0.8525, 0.1399, 0.7271], ["O", 0.7668, 0.6489, 0.6397], ["Si", 0.4502, 0.5647, 0.892], ["O", 0.3728, 0.4062, 0.7184], ["O", 0.4634, 0.2673, 0.9161], ["N", 0.5722, 0.0127, 0.6359], ["Si", 0.3524, 0.7793, 0.9455], ["N", 0.3271, 0.8779, 0.9702], ["O", 0.166, 0.3527, 0.9622], ["Si", 0.2446, 0.8141, 0.8876], ["N", 0.3892, 0.7248, 0.8133], ["Si", 0.2136, 0.0864, 0.7226], ["Si", 0.1445, 0.0213, 0.8819], ["La", 0.5857, 0.6802, 0.821], ["O", 0.1603, 0.8988, 0.6384], ["O", 0.1221, 0.3282, 0.8617], ["La", 0.3172, 0.3348, 0.6697], ["O", 0.9853, 0.4359, 0.9562], ["O", 0.6149, 0.4803, 0.7414], ["O", 0.3408, 0.162, 0.9638], ["Si", 0.5355, 0.7273, 0.7021], ["Si", 0.4873, 0.3558, 0.7225], ["N", 0.4803, 0.5924, 0.7699], ["Si", 0.0178, 0.2087, 0.7182], ["Si", 0.6238, 0.6493, 0.6469], ["N", 0.532, 0.3213, 0.6911], ["O", 0.3536, 0.7389, 0.6392], ["O", 0.4309, 0.433, 0.9594], ["O", 0.5352, 0.8602, 0.6858], ["N", 0.8679, 0.1473, 0.9584], ["Si", 0.2265, 0.6019, 0.804], ["Si", 0.9082, 0.8432, 0.7693], ["O", 0.3826, 0.2026, 0.7399], ["O", 0.5107, 0.8689, 0.9314], ["Si", 0.017, 0.4822, 0.7299], ["La", 0.8311, 0.5035, 0.9282], ["Si", 0.4197, 0.2813, 0.8834], ["O", 0.6341, 0.7913, 0.6354], ["O", 0.086, 0.3769, 0.7345], ["Si", 0.697, 0.1629, 0.649], ["O", 0.6486, 0.7441, 0.7266], ["N", 0.0227, 0.8202, 0.7895], ["Si", 0.0028, 0.3006, 0.9476], ["O", 0.2398, 0.75, 0.92], ["N", 0.2044, 0.9326, 0.7332], ["Si", 0.2699, 0.0209, 0.6592], ["N", 0.7934, 0.6704, 0.8948], ["O", 0.9798, 0.0484, 0.6374], ["N", 0.7385, 0.414, 0.8793], ["N", 0.6606, 0.9374, 0.8102], ["Si", 0.7891, 0.21, 0.749], ["O", 0.1678, 0.4344, 0.8118], ["O", 0.8616, 0.3779, 0.7422], ["O", 0.8092, 0.4896, 0.6811], ["Si", 0.8283, 0.0573, 0.7992], ["Si", 0.6252, 0.6269, 0.7515], ["Si", 0.4732, 0.3017, 0.9496], ["Si", 0.6404, 0.2599, 0.8645], ["Si", 0.8334, 0.8402, 0.8913], ["O", 0.5555, 0.6298, 0.6792], ["Si", 0.11, 0.2816, 0.8284], ["O", 0.7051, 0.1642, 0.8602], ["O", 0.7173, 0.5793, 0.8388], ["O", 0.3906, 0.6704, 0.7207], ["Si", 0.6732, 0.3418, 0.6761], ["Si", 0.1617, 0.2973, 0.8934], ["O", 0.8932, 0.9735, 0.781], ["La", 0.3075, 0.0787, 0.8176], ["O", 0.1254, 0.9617, 0.8496], ["O", 0.0272, 0.7339, 0.6902], ["N", 0.5063, 0.4591, 0.878], ["O", 0.8347, 0.1837, 0.7803], ["La", 0.4461, 0.0062, 0.7227], ["O", 0.8538, 0.1969, 0.6381], ["O", 0.6933, 0.2014, 0.6825], ["N", 0.6392, 0.3658, 0.96], ["Si", 0.976, 0.582, 0.6744], ["O", 0.384, 0.8747, 0.8702], ["O", 0.5414, 0.6541, 0.9199], ["Si", 0.0022, 0.1921, 0.6508]]}, "structure_after_r2scan": {"lattice_angstrom": [[9.567, 5.524, 0.0], [-9.567, 5.524, 0.0], [0.0, 0.0, 46.811]], "sites_fractional": [["Ga", 0.0014, 0.5129, 0.6032], ["Ga", 0.1651, 0.841, 0.6018], ["Ga", 0.9986, 0.0041, 0.6005], ["Ga", 0.1651, 0.3365, 0.5965], ["Ga", 0.3365, 0.6789, 0.601], ["Ga", 0.3346, 0.1642, 0.5992], ["Ga", 0.4963, 0.5007, 0.5954], ["Ga", 0.664, 0.834, 0.5977], ["Ga", 0.5071, 0.0028, 0.5977], ["Ga", 0.6667, 0.3374, 0.5988], ["Ga", 0.8251, 0.6683, 0.6017], ["Ga", 0.8372, 0.1714, 0.5953], ["N", 0.1665, 0.6738, 0.5875], ["N", 0.3369, 0.9999, 0.5856], ["N", 0.169, 0.1681, 0.5854], ["N", 0.3301, 0.5075, 0.5856], ["N", 0.5, 0.8351, 0.5839], ["N", 0.4997, 0.3328, 0.5853], ["N", 0.6648, 0.6674, 0.5836], ["N", 0.8314, 0.0019, 0.5848], ["N", 0.6706, 0.1743, 0.5846], ["N", 0.833, 0.5049, 0.5874], ["N", 0.9941, 0.8343, 0.5873], ["N", 0.9997, 0.3446, 0.5855], ["Ga", 0.1667, 0.6679, 0.5453], ["Ga", 0.3333, 0.9992, 0.5442], ["Ga", 0.1669, 0.1659, 0.544], ["Ga", 0.3328, 0.5023, 0.5438], ["Ga", 0.4996, 0.8328, 0.5433], ["Ga", 0.4999, 0.3324, 0.5436], ["Ga", 0.6678, 0.6674, 0.5432], ["Ga", 0.8331, 0.9992, 0.5435], ["Ga", 0.6665, 0.1675, 0.5432], ["Ga", 0.8342, 0.5015, 0.545], ["Ga", 0.9988, 0.8331, 0.5451], ["Ga", 0.0003, 0.3365, 0.5438], ["N", 0.0, 0.5, 0.5302], ["N", 0.1667, 0.8333, 0.5302], ["N", 0.0, 0.0, 0.5302], ["N", 0.1667, 0.3333, 0.5302], ["N", 0.3333, 0.6667, 0.5302], ["N", 0.3333, 0.1667, 0.5302], ["N", 0.5, 0.5, 0.5302], ["N", 0.6667, 0.8333, 0.5302], ["N", 0.5, 0.0, 0.5302], ["N", 0.6667, 0.3333, 0.5302], ["N", 0.8333, 0.6667, 0.5302], ["N", 0.8333, 0.1667, 0.5302], ["Ga", 0.0, 0.5, 0.4884], ["Ga", 0.1667, 0.8333, 0.4884], ["Ga", 0.0, 0.0, 0.4884], ["Ga", 0.1667, 0.3333, 0.4884], ["Ga", 0.3333, 0.6667, 0.4884], ["Ga", 0.3333, 0.1667, 0.4884], ["Ga", 0.5, 0.5, 0.4884], ["Ga", 0.6667, 0.8333, 0.4884], ["Ga", 0.5, 0.0, 0.4884], ["Ga", 0.6667, 0.3333, 0.4884], ["Ga", 0.8333, 0.6667, 0.4884], ["Ga", 0.8333, 0.1667, 0.4884], ["N", 0.1667, 0.6667, 0.4747], ["N", 0.3333, 1.0, 0.4747], ["N", 0.1667, 0.1667, 0.4747], ["N", 0.3333, 0.5, 0.4747], ["N", 0.5, 0.8333, 0.4747], ["N", 0.5, 0.3333, 0.4747], ["N", 0.6667, 0.6667, 0.4747], ["N", 0.8333, 1.0, 0.4747], ["N", 0.6667, 0.1667, 0.4747], ["N", 0.8333, 0.5, 0.4747], ["N", 0.0, 0.8333, 0.4747], ["N", 1.0, 0.3333, 0.4747], ["Ga", 0.1667, 0.6667, 0.4329], ["Ga", 0.3333, 1.0, 0.4329], ["Ga", 0.1667, 0.1667, 0.4329], ["Ga", 0.3333, 0.5, 0.4329], ["Ga", 0.5, 0.8333, 0.4329], ["Ga", 0.5, 0.3333, 0.4329], ["Ga", 0.6667, 0.6667, 0.4329], ["Ga", 0.8333, 1.0, 0.4329], ["Ga", 0.6667, 0.1667, 0.4329], ["Ga", 0.8333, 0.5, 0.4329], ["Ga", 0.0, 0.8333, 0.4329], ["Ga", 1.0, 0.3333, 0.4329], ["N", 0.0, 0.5, 0.4193], ["N", 0.1667, 0.8333, 0.4193], ["N", 0.0, 0.0, 0.4193], ["N", 0.1667, 0.3333, 0.4193], ["N", 0.3333, 0.6667, 0.4193], ["N", 0.3333, 0.1667, 0.4193], ["N", 0.5, 0.5, 0.4193], ["N", 0.6667, 0.8333, 0.4193], ["N", 0.5, 0.0, 0.4193], ["N", 0.6667, 0.3333, 0.4193], ["N", 0.8333, 0.6667, 0.4193], ["N", 0.8333, 0.1667, 0.4193], ["Ga", 0.0, 0.5, 0.3774], ["Ga", 0.1667, 0.8333, 0.3774], ["Ga", 0.0, 0.0, 0.3774], ["Ga", 0.1667, 0.3333, 0.3774], ["Ga", 0.3333, 0.6667, 0.3774], ["Ga", 0.3333, 0.1667, 0.3774], ["Ga", 0.5, 0.5, 0.3774], ["Ga", 0.6667, 0.8333, 0.3774], ["Ga", 0.5, 0.0, 0.3774], ["Ga", 0.6667, 0.3333, 0.3774], ["Ga", 0.8333, 0.6667, 0.3774], ["Ga", 0.8333, 0.1667, 0.3774], ["N", 0.1667, 0.6667, 0.3638], ["N", 0.3333, 1.0, 0.3638], ["N", 0.1667, 0.1667, 0.3638], ["N", 0.3333, 0.5, 0.3638], ["N", 0.5, 0.8333, 0.3638], ["N", 0.5, 0.3333, 0.3638], ["N", 0.6667, 0.6667, 0.3638], ["N", 0.8333, 1.0, 0.3638], ["N", 0.6667, 0.1667, 0.3638], ["N", 0.8333, 0.5, 0.3638], ["N", 0.0, 0.8333, 0.3638], ["N", 1.0, 0.3333, 0.3638], ["H", 0.3333, 1.0, 0.342], ["H", 0.1667, 0.1667, 0.342], ["H", 0.3333, 0.5, 0.342], ["H", 0.5, 0.8333, 0.342], ["H", 0.6667, 0.6667, 0.342], ["H", 0.6667, 0.1667, 0.342], ["H", 0.8333, 0.5, 0.342], ["H", 0.0, 0.8333, 0.342], ["H", 1.0, 0.3333, 0.342], ["Ga", 0.9969, 0.4878, 0.9983], ["Ga", 0.1869, 0.8307, 0.0029], ["Ga", 0.9948, 0.9993, 0.9992], ["Ga", 0.1659, 0.3311, 0.0032], ["Ga", 0.3334, 0.6585, 0.0002], ["Ga", 0.3319, 0.1638, 0.0032], ["Ga", 0.5017, 0.494, 0.0011], ["Ga", 0.6645, 0.8245, 0.003], ["Ga", 0.4787, 0.9849, 0.999], ["Ga", 0.6628, 0.3316, 0.9979], ["Ga", 0.8495, 0.6675, 0.997], ["Ga", 0.8267, 0.1508, 0.997], ["N", 0.1627, 0.6522, 0.0138], ["N", 0.3335, 0.0045, 0.018], ["N", 0.1625, 0.1632, 0.0137], ["N", 0.3362, 0.4951, 0.0147], ["N", 0.4974, 0.8275, 0.0142], ["N", 0.4983, 0.3302, 0.0153], ["N", 0.6736, 0.6576, 0.0129], ["N", 0.8306, 0.9926, 0.0147], ["N", 0.6591, 0.1567, 0.01], ["N", 0.8359, 0.4951, 0.0123], ["N", 0.0122, 0.8382, 0.0122], ["N", 0.9942, 0.3238, 0.0136], ["Ga", 0.1653, 0.6635, 0.0556], ["Ga", 0.3341, 0.0011, 0.0578], ["Ga", 0.1657, 0.1655, 0.0557], ["Ga", 0.3343, 0.5001, 0.0561], ["Ga", 0.4995, 0.8334, 0.0556], ["Ga", 0.5005, 0.3333, 0.0561], ["Ga", 0.6682, 0.6647, 0.0551], ["Ga", 0.8337, 0.0004, 0.0557], ["Ga", 0.6653, 0.165, 0.0535], ["Ga", 0.8338, 0.4995, 0.0544], ["Ga", 0.0015, 0.8344, 0.0546], ["Ga", 0.9981, 0.3323, 0.0552], ["N", 0.0, 0.5, 0.0692], ["N", 0.1667, 0.8333, 0.0692], ["N", 0.0, 0.0, 0.0692], ["N", 0.1667, 0.3333, 0.0692], ["N", 0.3333, 0.6667, 0.0692], ["N", 0.3333, 0.1667, 0.0692], ["N", 0.5, 0.5, 0.0692], ["N", 0.6667, 0.8333, 0.0692], ["N", 0.5, 0.0, 0.0692], ["N", 0.6667, 0.3333, 0.0692], ["N", 0.8333, 0.6667, 0.0692], ["N", 0.8333, 0.1667, 0.0692], ["Ga", 0.0, 0.5, 0.111], ["Ga", 0.1667, 0.8333, 0.111], ["Ga", 0.0, 0.0, 0.111], ["Ga", 0.1667, 0.3333, 0.111], ["Ga", 0.3333, 0.6667, 0.111], ["Ga", 0.3333, 0.1667, 0.111], ["Ga", 0.5, 0.5, 0.111], ["Ga", 0.6667, 0.8333, 0.111], ["Ga", 0.5, 0.0, 0.111], ["Ga", 0.6667, 0.3333, 0.111], ["Ga", 0.8333, 0.6667, 0.111], ["Ga", 0.8333, 0.1667, 0.111], ["N", 0.1667, 0.6667, 0.1246], ["N", 0.3333, 1.0, 0.1246], ["N", 0.1667, 0.1667, 0.1246], ["N", 0.3333, 0.5, 0.1246], ["N", 0.5, 0.8333, 0.1246], ["N", 0.5, 0.3333, 0.1246], ["N", 0.6667, 0.6667, 0.1246], ["N", 0.8333, 1.0, 0.1246], ["N", 0.6667, 0.1667, 0.1246], ["N", 0.8333, 0.5, 0.1246], ["N", 0.0, 0.8333, 0.1246], ["N", 1.0, 0.3333, 0.1246], ["Ga", 0.1667, 0.6667, 0.1664], ["Ga", 0.3333, 1.0, 0.1664], ["Ga", 0.1667, 0.1667, 0.1664], ["Ga", 0.3333, 0.5, 0.1664], ["Ga", 0.5, 0.8333, 0.1664], ["Ga", 0.5, 0.3333, 0.1664], ["Ga", 0.6667, 0.6667, 0.1664], ["Ga", 0.8333, 1.0, 0.1664], ["Ga", 0.6667, 0.1667, 0.1664], ["Ga", 0.8333, 0.5, 0.1664], ["Ga", 0.0, 0.8333, 0.1664], ["Ga", 1.0, 0.3333, 0.1664], ["N", 0.0, 0.5, 0.1801], ["N", 0.1667, 0.8333, 0.1801], ["N", 0.0, 0.0, 0.1801], ["N", 0.1667, 0.3333, 0.1801], ["N", 0.3333, 0.6667, 0.1801], ["N", 0.3333, 0.1667, 0.1801], ["N", 0.5, 0.5, 0.1801], ["N", 0.6667, 0.8333, 0.1801], ["N", 0.5, 0.0, 0.1801], ["N", 0.6667, 0.3333, 0.1801], ["N", 0.8333, 0.6667, 0.1801], ["N", 0.8333, 0.1667, 0.1801], ["Ga", 0.0, 0.5, 0.2219], ["Ga", 0.1667, 0.8333, 0.2219], ["Ga", 0.0, 0.0, 0.2219], ["Ga", 0.1667, 0.3333, 0.2219], ["Ga", 0.3333, 0.6667, 0.2219], ["Ga", 0.3333, 0.1667, 0.2219], ["Ga", 0.5, 0.5, 0.2219], ["Ga", 0.6667, 0.8333, 0.2219], ["Ga", 0.5, 0.0, 0.2219], ["Ga", 0.6667, 0.3333, 0.2219], ["Ga", 0.8333, 0.6667, 0.2219], ["Ga", 0.8333, 0.1667, 0.2219], ["N", 0.1667, 0.6667, 0.2356], ["N", 0.3333, 1.0, 0.2356], ["N", 0.1667, 0.1667, 0.2356], ["N", 0.3333, 0.5, 0.2356], ["N", 0.5, 0.8333, 0.2356], ["N", 0.5, 0.3333, 0.2356], ["N", 0.6667, 0.6667, 0.2356], ["N", 0.8333, 1.0, 0.2356], ["N", 0.6667, 0.1667, 0.2356], ["N", 0.8333, 0.5, 0.2356], ["N", 0.0, 0.8333, 0.2356], ["N", 1.0, 0.3333, 0.2356], ["H", 0.3333, 1.0, 0.2574], ["H", 0.1667, 0.1667, 0.2574], ["H", 0.3333, 0.5, 0.2574], ["H", 0.5, 0.8333, 0.2574], ["H", 0.6667, 0.6667, 0.2574], ["H", 0.6667, 0.1667, 0.2574], ["H", 0.8333, 0.5, 0.2574], ["H", 0.0, 0.8333, 0.2574], ["H", 1.0, 0.3333, 0.2574], ["La", 0.6248, 0.95, 0.8673], ["La", 0.9706, 0.7177, 0.8396], ["O", 0.925, 0.8109, 0.7352], ["O", 0.6743, 0.2977, 0.6396], ["O", 0.9343, 0.6932, 0.9609], ["N", 0.0409, 0.2239, 0.684], ["N", 0.0231, 0.232, 0.9159], ["O", 0.353, 0.1595, 0.6382], ["O", 0.7872, 0.8613, 0.8593], ["O", 0.9462, 0.1488, 0.8224], ["Si", 0.4867, 0.8806, 0.7987], ["Si", 0.624, 0.817, 0.9346], ["O", 0.4316, 0.9899, 0.8018], ["Si", 0.316, 0.4858, 0.9455], ["N", 0.0468, 0.6436, 0.7438], ["O", 0.2401, 0.5825, 0.7673], ["Si", 0.6909, 0.544, 0.8732], ["N", 0.3336, 0.6345, 0.9598], ["O", 0.6211, 0.1473, 0.7459], ["O", 0.673, 0.8027, 0.9654], ["O", 0.0414, 0.5088, 0.6959], ["La", 0.2476, 0.3483, 0.7639], ["N", 0.7665, 0.9247, 0.9148], ["N", 0.4724, 0.218, 0.8576], ["O", 0.747, 0.6981, 0.7756], ["O", 0.4919, 0.5011, 0.6345], ["N", 0.11, 0.1454, 0.7359], ["Si", 0.0603, 0.7015, 0.7778], ["O", 0.2163, 0.2397, 0.814], ["O", 0.9985, 0.0066, 0.9585], ["N", 0.2907, 0.4627, 0.909], ["Si", 0.4541, 0.8745, 0.6568], ["O", 0.0072, 0.5652, 0.6414], ["N", 0.093, 0.6362, 0.8062], ["O", 0.4766, 0.6898, 0.8682], ["O", 0.3659, 0.946, 0.6716], ["O", 0.2364, 0.9673, 0.8979], ["La", 0.1306, 0.9094, 0.9431], ["N", 0.2326, 0.091, 0.6868], ["N", 0.0018, 0.9741, 0.9033], ["Si", 0.4021, 0.6747, 0.7563], ["Si", 0.0506, 0.7822, 0.723], ["O", 0.4705, 0.8434, 0.7626], ["O", 0.1135, 0.7156, 0.8732], ["N", 0.2415, 0.2102, 0.8849], ["O", 0.1363, 0.3208, 0.635], ["Si", 0.9257, 0.0563, 0.9312], ["O", 0.8481, 0.1345, 0.7273], ["O", 0.7659, 0.6447, 0.6396], ["Si", 0.4517, 0.5774, 0.8919], ["O", 0.3743, 0.4051, 0.7181], ["O", 0.4652, 0.2794, 0.9157], ["N", 0.5705, 0.0089, 0.6361], ["Si", 0.355, 0.7868, 0.9457], ["N", 0.3251, 0.8813, 0.9705], ["O", 0.1676, 0.358, 0.9619], ["Si", 0.2561, 0.8305, 0.887], ["N", 0.3838, 0.7172, 0.8129], ["Si", 0.2106, 0.0822, 0.7224], ["Si", 0.145, 0.0326, 0.8821], ["La", 0.5818, 0.6769, 0.8212], ["O", 0.1595, 0.8965, 0.6381], ["O", 0.1168, 0.3303, 0.8609], ["La", 0.3134, 0.3313, 0.67], ["O", 0.9835, 0.4371, 0.9565], ["O", 0.6121, 0.4732, 0.742], ["O", 0.3415, 0.1661, 0.9634], ["Si", 0.5348, 0.7238, 0.7026], ["Si", 0.4858, 0.3505, 0.7223], ["N", 0.4776, 0.5873, 0.7702], ["Si", 0.0134, 0.203, 0.7184], ["Si", 0.6239, 0.6469, 0.6472], ["N", 0.5296, 0.3192, 0.6905], ["O", 0.3538, 0.7348, 0.6393], ["O", 0.4301, 0.4379, 0.9591], ["O", 0.5328, 0.8557, 0.6859], ["N", 0.8717, 0.1487, 0.9583], ["Si", 0.2207, 0.597, 0.803], ["Si", 0.9027, 0.8389, 0.7689], ["O", 0.3787, 0.1975, 0.7394], ["O", 0.5162, 0.879, 0.9336], ["Si", 0.0147, 0.4785, 0.7299], ["La", 0.8296, 0.5069, 0.9282], ["Si", 0.4216, 0.294, 0.8829], ["O", 0.6365, 0.7896, 0.6355], ["O", 0.0816, 0.3711, 0.7343], ["Si", 0.6949, 0.1592, 0.6493], ["O", 0.6462, 0.7391, 0.7273], ["N", 0.0202, 0.8204, 0.789], ["Si", 0.003, 0.3029, 0.9474], ["O", 0.2491, 0.764, 0.9193], ["N", 0.1996, 0.9275, 0.7326], ["Si", 0.2683, 0.018, 0.6593], ["N", 0.8007, 0.6784, 0.8953], ["O", 0.9788, 0.0456, 0.6372], ["N", 0.7355, 0.4192, 0.8804], ["N", 0.6545, 0.9324, 0.8111], ["Si", 0.7839, 0.2059, 0.7485], ["O", 0.1548, 0.4277, 0.8102], ["O", 0.8591, 0.374, 0.7421], ["O", 0.8087, 0.484, 0.6812], ["Si", 0.8207, 0.0518, 0.7988], ["Si", 0.6221, 0.62, 0.7519], ["Si", 0.473, 0.3074, 0.9493], ["Si", 0.6406, 0.2699, 0.8634], ["Si", 0.8353, 0.8462, 0.8913], ["O", 0.5575, 0.6289, 0.6795], ["Si", 0.1042, 0.2797, 0.8276], ["O", 0.7071, 0.1781, 0.8562], ["O", 0.7222, 0.5848, 0.8393], ["O", 0.3901, 0.6682, 0.721], ["Si", 0.6714, 0.3377, 0.6764], ["Si", 0.1619, 0.3072, 0.8926], ["O", 0.8817, 0.9671, 0.7799], ["La", 0.3074, 0.0808, 0.8179], ["O", 0.1213, 0.9692, 0.8502], ["O", 0.0241, 0.73, 0.6897], ["N", 0.5091, 0.4729, 0.8777], ["O", 0.8217, 0.1766, 0.7804], ["La", 0.4398, 0.9949, 0.7232], ["O", 0.8516, 0.1936, 0.6379], ["O", 0.6923, 0.1977, 0.6827], ["N", 0.6378, 0.3703, 0.9603], ["Si", 0.9752, 0.578, 0.6744], ["O", 0.3999, 0.9016, 0.871], ["O", 0.5404, 0.6608, 0.9206], ["Si", 0.9998, 0.1881, 0.6509]]}, "definitions": "The barrier for holes is the channel's valence edge less the insulator's, and that for electrons is the insulator's conduction edge less the channel's. By our own rule, the glass's valence edge passes over one filled level for every 20 anions, which in oxides usually puts it 0.2 to 0.7 eV under the highest, and with nitrogen can put it further. Its conduction edge passes over up to as many empty levels that are spread over fewer than ten atoms.", "run_times": ["r²SCAN and HSE06 on the channel's crystal (4 atoms): 11 s on 16 vCPUs (Intel Xeon).", "melt, quench and vibrations of the glass with PET-MAD, 6 runs (114 atoms): 2,198 to 2,307 s each on 4 vCPUs (AMD EPYC).", "r²SCAN relaxation of the glass in the DFT code, 6 runs (114 atoms): 199 to 964 s each on 16 vCPUs (AMD EPYC, Intel Xeon).", "levels of the glass in the DFT code, once with HSE06 and twice with dielectric-dependent PBE0, 6 runs (114 atoms): 216 to 518 s each on 16 vCPUs (AMD EPYC, Intel Xeon).", "melt and quench of the insulator on the channel with PET-MAD, 10 runs (295 atoms): 745 to 1,909 s each on 16 vCPUs (AMD EPYC, Intel Xeon).", "r²SCAN relaxation of the stack in the DFT code, 10 runs (385 atoms): 384 to 1,201 s each on 16 vCPUs (AMD EPYC, Intel Xeon)."]}